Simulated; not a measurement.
{"formula": "P2Se", "space_group": "P2_1/m", "property": "refractive index and optical absorption", "method": {"name": "r²SCAN+rVV10 by independent particles, moved to HSE06's gap, without excitons, local fields, phonons or spin–orbit coupling", "program": "dft", "known_error": "In our tests on 54 crystals with direct gaps over 1.2 eV, it missed the refractive index measured below the gap by 3% on average, while Abbe numbers were about a quarter too high, and absorption near the edge was often only half the measured."}, "notes": ["Local fields would lower the index and the absorption most for light polarised perpendicular to its layers. In our tests on four layered semiconductors, that index less the one within the layers was 0.2 to 0.6 too high, so a large birefringence may be half the real one, and a small one many times too small or of the wrong sign.", "Coordinates of k are in the reciprocal axes of the conventional cell."], "caution": "The crystal's structure or ground state is in some doubt; see the notes after the results.", "structure": {"cell": {"a": 5.28, "b": 3.391, "c": 7.475, "beta": 107.5}, "sites": [["P", "2e", 0.0317, 0.25, 0.1048], ["P", "2e", 0.6186, 0.25, 0.133], ["Se", "2e", 0.311, 0.25, 0.6459]], "relaxed_in": "r²SCAN+rVV10", "starting_structure": "a calculated one from the Alexandria database"}, "values": {"refractive_index_at_long_wavelengths": 4.22, "electronic_permittivity": 17.8, "refractive_index_at_589_nm": 3.66, "refractive_index_at_589_nm_by_polarisation": {"along b": 3.22, "at 37° from c": 3.57, "at 19° from a": 4.31}, "birefringence_at_long_wavelengths": 1.611, "birefringence_at_589_nm": 1.09, "abbe_number": null, "onset_of_direct_absorption_at_1_per_μm_eV": 0.92, "onset_above_band_gap_eV": 0.28, "onset_of_direct_absorption_at_10_per_μm_eV": 1.0, "direct_absorption_at_589_nm_per_μm": 30, "efficiency_of_an_ideal_solar_cell_0.5_μm_thick_by_direct_absorption_percent": 17.3}, "ground_state": {"method": "r²SCAN+rVV10", "program": "dft", "energy_above_hull_meV_per_atom": 38, "magnetic_order": "none"}, "notes_on_the_results": {"notes": ["Every transition is moved up by 0.29 eV, which makes the least direct gap 0.87 eV, as in HSE06. The band gap in HSE06 is 0.64 eV, and without phonons nothing is absorbed between the two.", "The transition across r²SCAN+rVV10's least direct gap, at the zone-boundary point k = (0.5, 0, −0.5), is weak: its Kane energy 2|p|²/m is 1.00 eV, as a mean over polarisations. The first transition at that point whose mean Kane energy is 1 eV or more lies 2.68 eV higher.", "The polarisations' onsets lie close together: their spread, from where one reaches 1 per μm to where all do, is 0.07 eV.", "Up to 8 eV, the mean ε₂, smoothed, has peaks of 14 at 1.2 eV and 19 at 4.9 eV.", "Light of 589 nm lies above the direct gap, so the index there is the real part of a complex one, which we haven't tested and which can change fast with the wavelength. The mean index doesn't rise from 656 nm to 486, where it is 3.73 and 3.70, so it has no Abbe number.", "Sunlight (AM1.5G) offers 61.1 mA/cm² above the band gap of 0.64 eV, of which a film 500 nm thick on a mirror, with no reflection at its front, absorbs 51.8 by direct transitions. With only the radiative loss of a perfect absorber with that gap, a film's efficiency would be 17.3%.", "The onsets share the error of HSE06's gap. In our tests on 27 semiconductors to which it gave under 1 eV, HSE06 missed the measured gap by 0.2 eV on average.", "The remaining notes are on the crystal's structure and ground state.", "In r²SCAN+rVV10, a gap as narrow as this crystal's is often half the real one, or less."]}, "run_times": {"this_property": ["HSE06 single point with band energies (6 atoms, 120 k-points, bands at 6 k-points): 17 s on 16 vCPUs (AMD EPYC).", "r²SCAN+rVV10 single point with independent-particle optics, 2 runs (6 atoms, 270 k-points): 17 s (1 k-point for the optics, 10 empty bands) and 7.3 min (25 empty bands) on 4 vCPUs (AMD EPYC).", "Together these used 35 vCPU-minutes."]}}